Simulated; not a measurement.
{"formula": "MgCo2O4", "space_group": "Fd-3m", "property": "spin–orbit splittings at the band edges", "method": {"name": "r²SCAN with spin–orbit coupling", "program": "dft", "known_error": "In our tests on 11 semiconductors with no atom heavier than tellurium, r²SCAN's split-off energies were typically 5% under the measured ones (in Carrier and Wei, arXiv:cond-mat/0403409), while its gaps are usually too narrow, and its spin splittings have had only one test against measurement (Sakano et al., arXiv:1205.3005)."}, "notes": ["The bands, and so the gap, were made self-consistent with spin–orbit coupling, with no atom moved.", "The crystal has an inversion, which with time reversal keeps every level twofold, so no band's spins are split.", "Coordinates of k are in the reciprocal axes of the conventional cell.", "The remaining notes are on the crystal's structure and ground state.", "In a compound of low-spin Fe, Co or Ni without moments, the gap in r²SCAN+U can be too wide as well as too narrow."], "values": {"r²SCAN_gap_without_the_coupling_eV": 1.77, "r²SCAN_gap_with_the_coupling_eV": 1.77, "valence_top_at": "near k = (0.96, 0, 0)", "conduction_bottom_at": "near k = (0.96, 0, 0)", "valence_spin_splitting_meV": 0, "valence_spin_splitting_coefficient_α_eV_Å": 0, "conduction_spin_splitting_meV": 0, "conduction_spin_splitting_coefficient_α_eV_Å": 0}, "structure": {"origin_choice": 2, "cell": {"a": 8.089}, "sites": [["Mg", "8a", 0.125, 0.125, 0.125], ["Co", "16d", 0.5, 0.5, 0.5], ["O", "32e", 0.2637, 0.2637, 0.2637]], "relaxed_in": "r²SCAN+U (U = 2.3 eV on Co)", "starting_structure": "a calculated one from the Materials Project"}, "ground_state": {"method": "r²SCAN+U", "program": "dft", "energy_above_hull_meV_per_atom": 0, "magnetic_order": "none"}, "notes_on_the_results": {"notes": ["Without the coupling, neither edge is a threefold level that lies clear of the other bands, so no split-off energy is given."]}, "run_times": {"this_property": ["r²SCAN single point, 2 runs (14 atoms): 4 s (4×4×4 k-mesh) and 6 s (7×7×7 k-mesh) on 4 vCPUs (Intel Xeon).", "r²SCAN single point with band energies, 3 runs (14 atoms, 4×4×4 k-mesh): from 6 s (bands at 17 k-points) to 12 s (bands at 34 k-points) on 4 vCPUs, summing to 25 s.", "r²SCAN+SOC single point with band energies (14 atoms, 4×4×4 k-mesh, with a search for the band edges): 46 s on 16 vCPUs (AMD EPYC).", "Together these used 15 vCPU-minutes."]}}